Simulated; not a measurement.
{"formula": "Ti8Ga4CN3", "space_group": "P-3m1", "property": "plasma frequency and Fermi velocity", "method": {"name": "r²SCAN", "program": "The DFT code and BoltzTraP2 26.3.1", "known_error": "In our tests on 28 metals, its plasma frequencies missed the measured ones by 13% in the median and were mostly too high, most of all in the magnets Fe and FeSn, at 1.7 and 2.6 times the measured."}, "notes": ["BoltzTraP2 interpolated the bands from 836 irreducible k-points. The sums over the Fermi surface are at 300 K, without spin–orbit coupling. The plasma frequency is Drude's, unscreened. All electrons are taken to have one mean free path λ, which isn't calculated. Correlations that make electrons heavier are left out."], "values": {"plasma_frequency_eV": 3.0, "rms_fermi_velocity_1e5_m_per_s": 3.26, "resistivity_times_mean_free_path_1e-16_ohm_m2": 20.6, "lowest_plasma_frequency_eV": 2.46, "highest_plasma_frequency_eV": 3.24, "resistivity_times_mean_free_path_along_best_axis_1e-16_ohm_m2": 17.6, "resistivity_times_mean_free_path_along_worst_axis_1e-16_ohm_m2": 31.1}, "structure": {"cell": {"a": 3.018, "c": 26.504}, "sites": [["Ti", "2d", "1/3", "2/3", 0.0437], ["Ti", "2d", "1/3", "2/3", 0.2083], ["Ti", "2d", "1/3", "2/3", 0.5432], ["Ti", "2d", "1/3", "2/3", 0.7055], ["Ga", "2d", "1/3", "2/3", 0.3756], ["Ga", "2d", "1/3", "2/3", 0.8736], ["C", "1a", 0, 0, 0], ["N", "1b", 0, 0, 0.5], ["N", "2c", 0, 0, 0.2511]], "relaxed_in": "r²SCAN", "starting_structure": "a calculated one, made by putting other elements into a structure from the Materials Project or the Crystallography Open Database and relaxing it with the learned potential PET-OMat"}, "ground_state": {"method": "r²SCAN", "program": "dft", "energy_above_hull_meV_per_atom": 2, "magnetic_order": "none"}, "notes_on_the_results": {"notes": ["The plasma frequency is 3.24 eV in the ab plane and 2.46 along c, with a root mean square of 3.00. On their own k-mesh, these sums have 0.42 states per eV and atom at the Fermi level.", "The resistivity times λ is 17.6 × 10⁻¹⁶ Ω m² in the ab plane and 31.1 along c, with a harmonic mean of 20.6."]}, "run_times": {"this_property": ["r²SCAN single point with band energies, 7 runs (16 atoms, 338 k-points): from 10 s (bands at 48 k-points) to 31 s (bands at 320 k-points) on 16 vCPUs (AMD EPYC), summing to 2.6 min.", "BoltzTraP2, band interpolation and Boltzmann transport, 4 runs (16 atoms, 12 bands): from 4 s (48 irreducible k-points) to 8 s (836 irreducible k-points) on 4 vCPUs (Intel Xeon), summing to 21 s.", "Together these used 43 vCPU-minutes."]}}